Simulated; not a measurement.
{"formula": "Ca7Mg", "space_group": "I4/mmm", "property": "electric field gradients and quadrupole couplings", "method": {"name": "r²SCAN", "program": "dft", "known_error": "In our tests on 74 crystals, 83 quadrupole couplings of various elements lay typically 10% from the measured ones, and within 25% four times in five, though small ones can be far off."}, "notes": ["The gradients are for atoms at rest. Vzz is the tensor's principal value of largest size. A coupling is the size of eQVzz/h, for the isotope's tabulated quadrupole moment Q (Stone, IAEA, INDC(NDS)-0833, 2021). A site's number counts its element's sites in the structure's order."], "caution": "Some of these results are doubtful; see the notes after them.", "values": {"sites": {"Ca1": {"Vzz_1e21_V_per_m2": 0.04}, "Ca2": {"Vzz_1e21_V_per_m2": -0.26, "asymmetry": 0.0, "isotope": "43Ca", "quadrupole_coupling_size_MHz": 0.26, "highest_NQR_line_MHz": 0.056}, "Ca3": {"Vzz_1e21_V_per_m2": 0.12, "asymmetry": 0.47, "isotope": "43Ca", "quadrupole_coupling_size_MHz": 0.114, "highest_NQR_line_MHz": 0.024}, "Mg": {"Vzz_1e21_V_per_m2": 0.1, "asymmetry": 0.0, "Vzz_axis": "along c", "isotope": "25Mg", "quadrupole_coupling_size_MHz": 0.498, "highest_NQR_line_MHz": 0.15}}}, "structure": {"cell": {"a": 5.435, "c": 21.6}, "sites": [["Ca", "2a", 0, 0, 0], ["Ca", "4e", 0, 0, 0.2478], ["Ca", "8g", 0, 0.5, 0.1172], ["Mg", "2b", 0, 0, 0.5]], "relaxed_in": "r²SCAN", "starting_structure": "a calculated one from the Alexandria database"}, "ground_state": {"method": "r²SCAN", "program": "dft", "energy_above_hull_meV_per_atom": 27, "magnetic_order": "none"}, "notes_on_the_results": {"notes": ["At Ca1, Ca2 and Ca3, a coarser mesh of k-points may change the gradient by up to a quarter, or by 0.04 × 10²¹ V/m² where it is small.", "At Ca1 the asymmetry comes out as 0.00, and 43Ca's coupling and highest NQR line as 0.039 and 0.008 MHz. Only Vzz is given as a value, and it shows only that the gradient is near zero, since in a metal so small a one may be mostly the k-mesh's noise."]}, "run_times": {"this_property": ["r²SCAN single point with electric field gradients (8 atoms, 1,600 k-points): 11 s on 16 vCPUs (AMD EPYC).", "r²SCAN single point with electric field gradients (8 atoms, 576 k-points): 15 s on 4 vCPUs (AMD EPYC).", "Together these used 3.9 vCPU-minutes."]}}